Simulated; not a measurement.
{"formula": "Pb3EuCl8", "space_group": "R-3m", "property": "magnetic ground state among collinear orders", "method": {"name": "r²SCAN+rVV10", "program": "dft", "known_error": "On compounds whose moments are Eu's in our tests, it told rightly whether a magnet has a net moment or is an antiferromagnet in 40 of 65, gave a net moment to 25 of the 51 antiferromagnets, and gave moments to all 6 that have no magnetic order. Its competing phases and elements may have used any of our builds. Put on one zero, their energies agreed within 0.13 meV per atom in nine of ten, but about one magnetic run in fifty ended in another state."}, "notes": ["The moments are spins alone, and a site's is that within a sphere whose radius is about 0.4 of its atom's shortest bond.", "The values with spin–orbit coupling rest on a further run, with no atom moved and the spins started along c. All the others leave it out.", "The polarisation is averaged over about 0.1 eV.", "r²SCAN can make the volume of a compound of divalent Eu 5% too small."], "caution": "Some of these results are doubtful; see the notes after them.", "structure": {"cell": {"a": 4.402, "c": 64.32}, "sites": [["Pb", "3a", 0, 0, 0], ["Pb", "6c", 0, 0, 0.0854], ["Eu", "3b", 0, 0, 0.5], ["Cl", "6c", 0, 0, 0.1872], ["Cl", "6c", 0, 0, 0.27], ["Cl", "6c", 0, 0, 0.3557], ["Cl", "6c", 0, 0, 0.4413]], "relaxed_in": "r²SCAN+rVV10", "starting_structure": "a calculated one, made by putting other elements into a structure from the Materials Project or the Crystallography Open Database and relaxing it with the learned potential PET-OMat"}, "values": {"magnetic_order": "ferromagnetic", "kind_of_order_is_decided_in_this_method": false, "net_moment_μB_per_formula_unit": 6.95, "magnetisation_T": 0.23, "site_moments_μB": {"Eu": 6.82}, "with_spin_orbit": {"sizes_of_spin_moments_μB": {"Eu": 6.76}, "net_spin_moment_μB_per_formula_unit": 6.88}, "without_it_on_the_same_k_points": {"sizes_of_spin_moments_μB": {"Eu": 6.82}, "net_spin_moment_μB_per_formula_unit": 6.94}, "list_of_orders": [{"order": "spins opposed in none of the Eu–Eu pairs at 4.40 Å and all at 21.59 Å", "energy_meV_per_magnetic_atom": 0.0}, {"order": "parallel spins", "energy_meV_per_magnetic_atom": 0}, {"order": "spins opposed in 2/3 of the Eu–Eu pairs at 4.40 Å and 2/3 at 21.59 Å", "energy_meV_per_magnetic_atom": 3.2}, {"order": "spins opposed in 2/3 of the Eu–Eu pairs at 4.40 Å and 1/3 at 21.59 Å", "energy_meV_per_magnetic_atom": 3.3}]}, "ground_state": {"method": "r²SCAN+rVV10", "program": "dft", "energy_above_hull_meV_per_atom": 103}, "notes_on_the_results": {"notes": ["By their coarse meshes of k-points, the list's energies can be several meV off.", "The crystal's relaxation moved far from the starting structure.", "The magnetic order is undecided, since the lowest states are too close to rank with confidence. One of them has opposed spins and no net moment, and the values are for another.", "This is the lowest state found from 11 collinear starts. The list's distances and energies, per Eu, are from rougher runs with fewer k-points, on the structure relaxed from parallel spins. With the full k-points, and relaxed only where that promised a gain, the best other state lies within 0.1 meV per Eu of it.", "It isn't a half-metal: the minority spin has a gap of 3.04 eV, but the Fermi level lies 0.19 eV above it. r²SCAN puts europium's filled 4f states too high, which often closes a gap, and then makes its magnetic order and spin polarisation unreliable. In that functional the crystal's electrons nearly fill whole bands, so the real one may well be a semiconductor.", "r²SCAN+rVV10 can choose the wrong magnetic order in a metal."]}}